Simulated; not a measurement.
{"formula": "CaMn6GaGe5", "space_group": "P-6m2", "property": "Bader charges", "method": {"name": "r²SCAN, with Bader's analysis of the density", "program": "our DFT code", "known_error": "In our tests on over 100 crystals, our DFT code's and VASP's mean charges of an element differed by 0.01 e in the median, and by about 0.3 e at most, in perchlorates, where our DFT code's match a calculation with all the electrons."}, "notes": ["Sites are numbered by element in the order of the structure's list, and are given only where an element's atoms differ by 0.05 e or more.", "A range is over the atoms of one site, which the magnetic order or its distortion makes unlike.", "A Bader charge is not an oxidation state: in a salt it's usually smaller, and in an alloy it also counts how the atoms share the space.", "Our own script averages the atoms' charges, and gives any maximum of the density on a bond between two like atoms of a non-metal or metalloid to those atoms.", "Electrons between the atoms, as in an electride, count as an atom's unless the density has a maximum there.", "The remaining notes are on the crystal's structure and ground state.", "r²SCAN can give a metal moments that are too large, or that the real one lacks, and can choose the wrong order.", "r²SCAN's large moments on Mn made several metals' volumes over 5% too large in our tests."], "caution": "The crystal's structure or ground state is in some doubt; see the notes after the results.", "structure": {"cell": {"a": 5.363, "c": 8.212}, "sites": [["Ca", "1a", 0, 0, 0], ["Mn", "6n", 0.5014, 0.4986, 0.2501], ["Ga", "1d", "1/3", "2/3", 0.5], ["Ge", "1c", "1/3", "2/3", 0], ["Ge", "1e", "2/3", "1/3", 0], ["Ge", "1f", "2/3", "1/3", 0.5], ["Ge", "2g", 0, 0, 0.3476]], "relaxed_in": "r²SCAN", "starting_structure": "a calculated one, made by putting other elements into a structure from the Materials Project or the Crystallography Open Database and relaxing it with the learned potential PET-OMat"}, "values": {"mean_charges_e": {"Ca": 1.34, "Mn": 0.37, "Ga": -0.15, "Ge": -0.68}, "charges_of_unlike_sites_e": {"Mn": {"from": 0.35, "to": 0.41}, "Ge1": -0.9, "Ge2": -0.94, "Ge3": -0.55, "Ge4": -0.51}, "mean_basin_volumes_Å3": {"Ca": 12.5, "Mn": 12.7, "Ga": 16.2, "Ge": 19.9}}, "ground_state": {"method": "r²SCAN", "program": "our DFT code", "energy_above_hull_meV_per_atom": 69, "magnetic_order": "antiferromagnetic"}, "notes_on_the_results": {"notes": ["The remaining notes are on the crystal's structure and ground state.", "A non-collinear magnetic order, of which none was calculated, is likely to be lower.", "In its magnetic order, a distortion shifts atoms by up to 0.10 Å, which is averaged out in the structure that is given."]}, "run_times": {"this_property": ["Our DFT code, r²SCAN single point with Bader charges (26 atoms, 224 k-points, spin-polarised): 2.3 min on 16 vCPUs (AMD EPYC)."]}}